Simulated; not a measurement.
{"formula": "CuUCl5", "space_group": "C2/c", "property": "magnetic ground state among collinear orders", "method": {"name": "r²SCAN+U (U = 1 eV on uranium)", "program": "dft", "known_error": "On oxides and halides of Ce and uranium we have tested it on only two measured magnets, which are too few to give its error."}, "notes": ["The moments are spins alone, and a site's is that within a sphere whose radius is about 0.4 of its atom's shortest bond.", "The values with spin–orbit coupling rest on a further run, with no atom moved and the spins started along c. All the others leave it out. A small change in an actinide's spin doesn't show that the coupling matters little.", "r²SCAN binds monovalent Cu in halides too weakly against divalent Cu and the metal, by 0.3 to 0.5 eV for each Cu atom in our tests against measurement. So it makes the real CuCl, CuBr and CuI unstable, and halides with less Cu too stable.", "The moments on uranium are the spins alone, without the orbital moment, which opposes the spin and is usually as large or larger. The real moments on uranium, and their order, may be quite different, or they may vanish.", "In our tests on UO₂, CeO₂ and CeF₃, the gap in r²SCAN+U was about 1 to 3 eV too narrow (against the measured gaps in Chen and Kaltsoyannis, J. Phys. Chem. C 126, 11426, 2022; Lukens et al., Chemical Science, 2023; and Itoh et al., Journal of Luminescence, 2009)."], "caution": "Some of these results are doubtful; see the notes after them.", "structure": {"cell": {"a": 10.319, "b": 9.311, "c": 9.973, "beta": 117.97}, "sites": [["Cu", "4e", 0, 0.144, 0.25], ["U", "4c", 0.25, 0.25, 0], ["Cl", "4e", 0, 0.6643, 0.25], ["Cl", "8f", 0.1228, 0.2982, 0.1683], ["Cl", "8f", 0.1592, 0.0162, 0.4569]], "relaxed_in": "r²SCAN+U (U = 1 eV on uranium)", "starting_structure": "a calculated one from the Alexandria database"}, "values": {"magnetic_order": "ferromagnetic", "kind_of_order_is_decided_in_this_method": false, "net_moment_μB_per_formula_unit": 2.0, "magnetisation_T": 0.11, "site_moments_μB": {"Cu": -0.06, "U": 1.93}, "with_spin_orbit": {"sizes_of_spin_moments_μB": {"U": 1.81}, "net_spin_moment_μB_per_formula_unit": 1.9}, "without_it_on_the_same_k_points": {"sizes_of_spin_moments_μB": {"U": 1.93}, "net_spin_moment_μB_per_formula_unit": 2.0}, "list_of_orders": [{"order": "parallel spins", "energy_meV_per_magnetic_atom": 0}, {"order": "spins opposed in none of the U–U pairs at 5.23 Å, half at 6.82 Å and half at 6.95 Å", "energy_meV_per_magnetic_atom": 0.2}, {"order": "spins opposed in half of the U–U pairs at 5.23 Å, half at 6.82 Å and none at 6.95 Å", "energy_meV_per_magnetic_atom": 0.4}, {"order": "spins opposed in none of the U–U pairs at 5.23 Å, all at 6.82 Å and all at 6.95 Å", "energy_meV_per_magnetic_atom": 0.6}, {"order": "spins opposed in all of the U–U pairs at 5.23 Å, none at 6.82 Å and all at 6.95 Å", "energy_meV_per_magnetic_atom": 0.7}]}, "ground_state": {"method": "r²SCAN+U", "program": "dft", "energy_above_hull_meV_per_atom": 30}, "notes_on_the_results": {"notes": ["By their coarse meshes of k-points, the list's energies can be several meV off.", "The lowest orders that were compared lie within 1 meV per magnetic atom of each other, so in this method the crystal would order only below about 10 K, if at all, unless other pairs of spins couple more strongly.", "The magnetic order is undecided, since the lowest states are too close to rank with confidence. One of them has opposed spins and no net moment, and the values are for another. The pairs that Cl bridges at over 140° are U–Cl–U at 5.23 Å (146°).", "This is the lowest state found from nine collinear starts. The list's distances and energies, per U, are from rougher runs with fewer k-points, on the structure relaxed from parallel spins. With the full k-points, and relaxed only where that promised a gain, the best other state lies 0.2 meV per U higher. In the rougher runs, an opposed order at +0.6 meV per U has a gap in r²SCAN+U that is 0.08 eV wider than parallel spins'. The list leaves out further states, from +0.6 up.", "The electrons with a U may settle in several states, and this is the lowest that a search found in this cell."]}}